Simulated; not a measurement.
{"formula": "V6W5Mn", "space_group": "Immm", "property": "plasma frequency and Fermi velocity", "method": {"name": "r²SCAN", "program": "The DFT code and BoltzTraP2 26.3.1", "known_error": "In our tests on 28 metals, its plasma frequencies missed the measured ones by 13% in the median and were mostly too high, most of all in the magnets Fe and FeSn, at 1.7 and 2.6 times the measured."}, "notes": ["BoltzTraP2 interpolated the bands from 5126 irreducible k-points. The sums over the Fermi surface are at 300 K, without spin–orbit coupling. The plasma frequency is Drude's, unscreened. All electrons are taken to have one mean free path λ, which isn't calculated. Correlations that make electrons heavier are left out.", "These are the figures of the magnetic order that is given, and can change much with that order.", "The remaining notes are on the crystal's structure and ground state.", "r²SCAN can give a metal moments that are too large, or that the real one lacks, and can choose the wrong order."], "structure": {"cell": {"a": 4.298, "b": 6.092, "c": 13.009}, "sites": [["V", "4g", 0, 0.25, 0], ["V", "8l", 0, 0.2504, 0.3334], ["W", "2b", 0, 0.5, 0.5], ["W", "4i", 0, 0, 0.1671], ["W", "4j", 0.5, 0, 0.3356], ["Mn", "2c", 0.5, 0.5, 0]], "relaxed_in": "r²SCAN", "starting_structure": "a calculated one from the Alexandria database"}, "values": {"plasma_frequency_eV": 5.01, "rms_fermi_velocity_1e5_m_per_s": 4.89, "resistivity_times_mean_free_path_1e-16_ohm_m2": 10.3, "lowest_plasma_frequency_eV": 3.42, "highest_plasma_frequency_eV": 5.99, "resistivity_times_mean_free_path_along_best_axis_1e-16_ohm_m2": 7.64, "resistivity_times_mean_free_path_along_worst_axis_1e-16_ohm_m2": 18.8}, "ground_state": {"method": "r²SCAN", "program": "dft", "energy_above_hull_meV_per_atom": 37, "magnetic_order": "antiferromagnetic"}, "notes_on_the_results": {"notes": ["The plasma frequency is 5.99 eV along b, 5.25 along a and 3.42 along c, with a root mean square of 5.01. On their own k-mesh, these sums have 0.57 states per eV and atom at the Fermi level.", "The resistivity times λ is 7.64 × 10⁻¹⁶ Ω m² along b, 9.39 along a and 18.8 along c, with a harmonic mean of 10.3."]}, "run_times": {"this_property": ["r²SCAN single point with band energies, 40 runs (24 atoms, 270 k-points, spin-polarised): from 35 s (bands at 50 k-points) to 3.9 min (bands at 301 k-points) on 16 vCPUs, summing to 81 min.", "BoltzTraP2, band interpolation and Boltzmann transport, 5 runs (24 atoms, 38 bands): from 8 s (50 irreducible k-points) to 29 s (1,881 irreducible k-points) on 4 vCPUs (AMD EPYC), summing to 63 s.", "BoltzTraP2, band interpolation and Boltzmann transport (24 atoms, 38 bands, 5,126 irreducible k-points): 98 s on 32 vCPUs (AMD EPYC).", "Together these used 23 vCPU-hours."]}}